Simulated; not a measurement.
{"formula": "CuC2S2O6F6", "space_group": "P-1", "property": "shifts of the vibrations at Γ with pressure", "method": {"name": "harmonic modes at Γ, from force constants by displacements in r²SCAN+rVV10, in cells with 2% less and more volume, with the shape and atoms relaxed, in the same magnetic order", "program": "The DFT code, with our own scripts for the modes and their slopes", "known_error": "We haven't tested a magnet's slopes against measurement, but in 14 insulators without moments, half of 62 measured slopes, all under 10 cm⁻¹ per GPa, were met within 0.4."}, "notes": ["A Grüneisen parameter is −d ln ν/d ln V, and a slope is that times the frequency over the bulk modulus, both at zero pressure and 0 K.", "Under 50 cm⁻¹ neither a Grüneisen parameter nor a slope counts as a value, since a small error in the forces can change them much.", "In our tests, two codes' Grüneisen parameters differed by up to 0.15 for lines above 170 cm⁻¹, and mostly by up to 0.4 for those from 90 to 150, and none under 90 was compared. For a line near 90 cm⁻¹ that pressure softens fast, they were −5.9 and −4.4.", "Polar modes are taken at their transverse frequencies.", "The cell's angles change too, so the axes' changes needn't add up to the volume's.", "The remaining notes are on the crystal's structure and ground state.", "r²SCAN binds monovalent Cu in oxides too weakly against divalent Cu and the metal, by about 0.1 eV for each Cu atom in our test against measurement. So it makes Cu₂O unstable against CuO and Cu, though the real one is stable.", "Without a U, the gap in r²SCAN+rVV10 of a compound with moments on an open d shell can be several times too narrow.", "r²SCAN+rVV10 can choose the wrong magnetic order, or give one to a crystal that really has none."], "caution": "Some of these results are doubtful; see the notes after them.", "structure": {"cell": {"a": 4.723, "b": 4.868, "c": 10.525, "alpha": 87.84, "beta": 77.39, "gamma": 61.93}, "sites": [["Cu", "1a", 0, 0, 0], ["C", "2i", 0.4438, 0.7936, 0.336], ["S", "2i", 0.4492, 0.2722, 0.8437], ["O", "2i", 0.1393, 0.2574, 0.8815], ["O", "2i", 0.2747, 0.994, 0.1171], ["O", "2i", 0.4189, 0.5745, 0.869], ["F", "2i", 0.1607, 0.7896, 0.3825], ["F", "2i", 0.3194, 0.4334, 0.6162], ["F", "2i", 0.4133, 0.0675, 0.3706]], "relaxed_in": "r²SCAN+rVV10", "starting_structure": "a measured one from the Crystallography Open Database"}, "values": {"highest_mode_slope_cm-1_per_GPa": 1.8, "highest_mode_gruneisen_parameter": 0.03, "least_gruneisen_parameter_of_modes_from_50_cm-1": -0.01, "modes": [{"frequency_cm-1": 49, "symmetry": "Ag", "allowed_in": "Raman", "gruneisen_parameter": null, "slope_cm-1_per_GPa": null, "kinetic_energy_and_motion": "F 80%; shifts CF₃ groups"}, {"frequency_cm-1": 54, "symmetry": "Au", "allowed_in": "infrared", "gruneisen_parameter": 1.0, "slope_cm-1_per_GPa": 2.5, "kinetic_energy_and_motion": "F 57%, O 23%"}, {"frequency_cm-1": 58, "symmetry": "Au", "allowed_in": "infrared", "gruneisen_parameter": 0.3, "slope_cm-1_per_GPa": 0.9, "kinetic_energy_and_motion": "F 62%, O 20%"}, {"frequency_cm-1": 61, "symmetry": "Ag", "allowed_in": "Raman", "gruneisen_parameter": 2.8, "slope_cm-1_per_GPa": 8.3, "kinetic_energy_and_motion": "F 79%; shifts CF₃ groups"}, {"frequency_cm-1": 69, "symmetry": "Au", "allowed_in": "infrared", "gruneisen_parameter": 3.1, "slope_cm-1_per_GPa": 10.6, "kinetic_energy_and_motion": "F 99%; turns CF₃ groups"}, {"frequency_cm-1": 77, "symmetry": "Ag", "allowed_in": "Raman", "gruneisen_parameter": 3.7, "slope_cm-1_per_GPa": 13.9, "kinetic_energy_and_motion": "F 99%; turns CF₃ groups"}, {"frequency_cm-1": 100, "symmetry": "Ag", "allowed_in": "Raman", "gruneisen_parameter": 1.2, "slope_cm-1_per_GPa": 6.0, "kinetic_energy_and_motion": "O 53%, S 24%, F 22%; shifts SO₃ groups"}, {"frequency_cm-1": 111, "symmetry": "Ag", "allowed_in": "Raman", "gruneisen_parameter": 0.7, "slope_cm-1_per_GPa": 4.0, "kinetic_energy_and_motion": "O 60%, S 25%; shifts SO₃ groups"}, {"frequency_cm-1": 141, "symmetry": "Ag", "allowed_in": "Raman", "gruneisen_parameter": 1.6, "slope_cm-1_per_GPa": 10.7, "kinetic_energy_and_motion": "F 43%, O 32%, S 17%"}, {"frequency_cm-1": 150, "symmetry": "Au", "allowed_in": "infrared", "gruneisen_parameter": 0.8, "slope_cm-1_per_GPa": 5.9, "kinetic_energy_and_motion": "Cu 68%, O 18%"}, {"frequency_cm-1": 175, "symmetry": "Au", "allowed_in": "infrared", "gruneisen_parameter": 0.6, "slope_cm-1_per_GPa": 5.1, "kinetic_energy_and_motion": "O 49%, Cu 34%"}, {"frequency_cm-1": 205, "symmetry": "Au", "allowed_in": "infrared", "gruneisen_parameter": 0.23, "slope_cm-1_per_GPa": 2.3, "kinetic_energy_and_motion": "O 59%, Cu 22%, F 19%"}, {"frequency_cm-1": 215, "symmetry": "Au", "allowed_in": "infrared", "gruneisen_parameter": 0.49, "slope_cm-1_per_GPa": 5.1, "kinetic_energy_and_motion": "O 57%, F 25%, Cu 16%; turns SO₃ groups"}, {"frequency_cm-1": 217, "symmetry": "Ag", "allowed_in": "Raman", "gruneisen_parameter": 0.68, "slope_cm-1_per_GPa": 7.2, "kinetic_energy_and_motion": "O 56%, F 40%; turns SO₃ groups"}, {"frequency_cm-1": 234, "symmetry": "Ag", "allowed_in": "Raman", "gruneisen_parameter": 0.33, "slope_cm-1_per_GPa": 3.7, "kinetic_energy_and_motion": "O 55%, F 42%"}, {"frequency_cm-1": 262, "symmetry": "Ag", "allowed_in": "Raman", "gruneisen_parameter": 1.03, "slope_cm-1_per_GPa": 13.2, "kinetic_energy_and_motion": "O 72%, F 25%; turns SO₃ groups"}, {"frequency_cm-1": 266, "symmetry": "Au", "allowed_in": "infrared", "gruneisen_parameter": 0.29, "slope_cm-1_per_GPa": 3.8, "kinetic_energy_and_motion": "F 48%, Cu 28%, O 18%"}, {"frequency_cm-1": 271, "symmetry": "Au", "allowed_in": "infrared", "gruneisen_parameter": 0.41, "slope_cm-1_per_GPa": 5.4, "kinetic_energy_and_motion": "F 45%, O 33%, Cu 17%"}, {"frequency_cm-1": 332, "symmetry": "Au", "allowed_in": "infrared", "gruneisen_parameter": 0.29, "slope_cm-1_per_GPa": 4.8, "kinetic_energy_and_motion": "O 45%, F 45%"}, {"frequency_cm-1": 339, "symmetry": "Ag", "allowed_in": "Raman", "gruneisen_parameter": 0.42, "slope_cm-1_per_GPa": 7.0, "kinetic_energy_and_motion": "O 49%, F 41%"}, {"frequency_cm-1": 354, "symmetry": "Ag", "allowed_in": "Raman", "gruneisen_parameter": 0.21, "slope_cm-1_per_GPa": 3.6, "kinetic_energy_and_motion": "F 46%, O 45%"}, {"frequency_cm-1": 371, "symmetry": "Au", "allowed_in": "infrared", "gruneisen_parameter": 0.2, "slope_cm-1_per_GPa": 3.6, "kinetic_energy_and_motion": "O 50%, F 30%"}, {"frequency_cm-1": 381, "symmetry": "Ag", "allowed_in": "Raman", "gruneisen_parameter": 0.35, "slope_cm-1_per_GPa": 6.4, "kinetic_energy_and_motion": "O 63%, F 24%"}, {"frequency_cm-1": 397, "symmetry": "Au", "allowed_in": "infrared", "gruneisen_parameter": 0.43, "slope_cm-1_per_GPa": 8.4, "kinetic_energy_and_motion": "O 53%, Cu 26%; stretches Cu–O"}, {"frequency_cm-1": 516, "symmetry": "Ag", "allowed_in": "Raman", "gruneisen_parameter": 0.07, "slope_cm-1_per_GPa": 1.8, "kinetic_energy_and_motion": "F 49%, O 39%"}, {"frequency_cm-1": 520, "symmetry": "Ag", "allowed_in": "Raman", "gruneisen_parameter": 0.05, "slope_cm-1_per_GPa": 1.4, "kinetic_energy_and_motion": "F 50%, O 41%"}, {"frequency_cm-1": 521, "symmetry": "Au", "allowed_in": "infrared", "gruneisen_parameter": 0.09, "slope_cm-1_per_GPa": 2.3, "kinetic_energy_and_motion": "F 53%, O 34%; bends CF₃ groups"}, {"frequency_cm-1": 527, "symmetry": "Au", "allowed_in": "infrared", "gruneisen_parameter": 0.08, "slope_cm-1_per_GPa": 2.1, "kinetic_energy_and_motion": "F 61%, O 29%; bends CF₃ groups"}, {"frequency_cm-1": 576, "symmetry": "Ag", "allowed_in": "Raman", "gruneisen_parameter": 0.09, "slope_cm-1_per_GPa": 2.4, "kinetic_energy_and_motion": "F 45%, O 35%"}, {"frequency_cm-1": 580, "symmetry": "Au", "allowed_in": "infrared", "gruneisen_parameter": 0.1, "slope_cm-1_per_GPa": 2.9, "kinetic_energy_and_motion": "F 40%, O 39%, S 16%"}, {"frequency_cm-1": 583, "symmetry": "Ag", "allowed_in": "Raman", "gruneisen_parameter": 0.07, "slope_cm-1_per_GPa": 1.9, "kinetic_energy_and_motion": "O 43%, F 38%"}, {"frequency_cm-1": 596, "symmetry": "Au", "allowed_in": "infrared", "gruneisen_parameter": 0.12, "slope_cm-1_per_GPa": 3.5, "kinetic_energy_and_motion": "O 50%, F 26%, S 18%"}, {"frequency_cm-1": 607, "symmetry": "Au", "allowed_in": "infrared", "gruneisen_parameter": 0.04, "slope_cm-1_per_GPa": 1.3, "kinetic_energy_and_motion": "S 46%, O 36%; bends SO₃ groups"}, {"frequency_cm-1": 637, "symmetry": "Ag", "allowed_in": "Raman", "gruneisen_parameter": 0.1, "slope_cm-1_per_GPa": 3.0, "kinetic_energy_and_motion": "S 44%, O 41%; bends SO₃ groups"}, {"frequency_cm-1": 765, "symmetry": "Ag", "allowed_in": "Raman", "gruneisen_parameter": 0.06, "slope_cm-1_per_GPa": 2.2, "kinetic_energy_and_motion": "F 75%; bends CF₃ groups"}, {"frequency_cm-1": 766, "symmetry": "Au", "allowed_in": "infrared", "gruneisen_parameter": 0.08, "slope_cm-1_per_GPa": 2.9, "kinetic_energy_and_motion": "F 75%; bends CF₃ groups"}, {"frequency_cm-1": 1004, "symmetry": "Au", "allowed_in": "infrared", "gruneisen_parameter": 0.06, "slope_cm-1_per_GPa": 3.2, "kinetic_energy_and_motion": "O 65%, C 18%; stretches S–O symmetrically"}, {"frequency_cm-1": 1060, "symmetry": "Ag", "allowed_in": "Raman", "gruneisen_parameter": 0.08, "slope_cm-1_per_GPa": 4.2, "kinetic_energy_and_motion": "O 71%; stretches S–O symmetrically"}, {"frequency_cm-1": 1117, "symmetry": "Ag", "allowed_in": "Raman", "gruneisen_parameter": 0.07, "slope_cm-1_per_GPa": 3.8, "kinetic_energy_and_motion": "O 51%, S 41%; stretches S–O antisymmetrically"}, {"frequency_cm-1": 1140, "symmetry": "Au", "allowed_in": "infrared", "gruneisen_parameter": 0.07, "slope_cm-1_per_GPa": 3.9, "kinetic_energy_and_motion": "O 39%, S 31%, C 23%; stretches S–O antisymmetrically"}, {"frequency_cm-1": 1163, "symmetry": "Au", "allowed_in": "infrared", "gruneisen_parameter": -0.01, "slope_cm-1_per_GPa": -0.7, "kinetic_energy_and_motion": "C 73%, F 24%; stretches C–F antisymmetrically"}, {"frequency_cm-1": 1169, "symmetry": "Ag", "allowed_in": "Raman", "gruneisen_parameter": 0.01, "slope_cm-1_per_GPa": 0.3, "kinetic_energy_and_motion": "C 72%, F 24%; stretches C–F antisymmetrically"}, {"frequency_cm-1": 1170, "symmetry": "Au", "allowed_in": "infrared", "gruneisen_parameter": 0.02, "slope_cm-1_per_GPa": 1.0, "kinetic_energy_and_motion": "C 54%, F 18%, O 18%; stretches C–F antisymmetrically"}, {"frequency_cm-1": 1171, "symmetry": "Ag", "allowed_in": "Raman", "gruneisen_parameter": 0.0, "slope_cm-1_per_GPa": 0.0, "kinetic_energy_and_motion": "C 71%, F 23%; stretches C–F antisymmetrically"}, {"frequency_cm-1": 1192, "symmetry": "Au", "allowed_in": "infrared", "gruneisen_parameter": 0.09, "slope_cm-1_per_GPa": 5.2, "kinetic_energy_and_motion": "C 52%, O 21%; stretches C–S"}, {"frequency_cm-1": 1200, "symmetry": "Ag", "allowed_in": "Raman", "gruneisen_parameter": 0.09, "slope_cm-1_per_GPa": 5.3, "kinetic_energy_and_motion": "C 60%, F 18%; stretches C–F symmetrically"}, {"frequency_cm-1": 1260, "symmetry": "Au", "allowed_in": "infrared", "gruneisen_parameter": 0.03, "slope_cm-1_per_GPa": 1.8, "kinetic_energy_and_motion": "O 57%, S 41%; stretches S–O antisymmetrically"}, {"frequency_cm-1": 1266, "symmetry": "Ag", "allowed_in": "Raman", "gruneisen_parameter": 0.03, "slope_cm-1_per_GPa": 1.8, "kinetic_energy_and_motion": "O 55%, S 41%; stretches S–O antisymmetrically"}], "bulk_modulus_GPa": 20, "percent_change_of_axes_for_1_percent_of_volume": {"a": 0.25, "b": 0.4, "c": 0.28}}, "ground_state": {"method": "r²SCAN+rVV10", "program": "dft", "energy_above_hull_meV_per_atom": 128, "magnetic_order": "antiferromagnetic"}, "notes_on_the_results": {"notes": ["In its harmonic spectrum, by frozen waves, a mode at Γ or on the zone's boundary is too soft, beside the calculation's noise, to be sure of its frequency or that it's real.", "The remaining notes are on the crystal's structure and ground state.", "Its volume ends 6% smaller than in the measured structure from which it began. The calculation leaves out thermal and zero-point expansion."]}, "run_times": {"this_property": ["r²SCAN+rVV10 relaxation in a fixed cell, 11 runs (34 atoms, 96 k-points, spin-polarised): from 53 s (5 steps) to 1.8 min (8 steps) on 16 vCPUs (AMD EPYC), summing to 14 min.", "r²SCAN+rVV10 finite-difference Γ-point phonons with their ground state, 4 runs (34 atoms, spin-polarised): from 20 min (72 k-points) to 2.4 h (216 k-points) on 16 vCPUs, summing to 6.1 h.", "Together these used 101 vCPU-hours."]}}